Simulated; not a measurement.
{"formula": "Ca2Cu7Zn", "space_group": "P-4m2", "property": "electric field gradients and quadrupole couplings", "method": {"name": "r²SCAN", "program": "dft", "known_error": "In our tests on 74 crystals, 83 quadrupole couplings of various elements lay typically 10% from the measured ones, and within 25% four times in five, though small ones can be far off."}, "notes": ["The gradients are for atoms at rest. Vzz is the tensor's principal value of largest size. A coupling is the size of eQVzz/h, for the isotope's tabulated quadrupole moment Q (Stone, IAEA, INDC(NDS)-0833, 2021). A site's number counts its element's sites in the structure's order."], "caution": "Some of these results are doubtful; see the notes after them.", "values": {"sites": {"Ca": {"Vzz_1e21_V_per_m2": 1.11, "asymmetry": 0.22, "isotope": "43Ca", "quadrupole_coupling_size_MHz": 1.1, "highest_NQR_line_MHz": 0.234}, "Cu1": {"Vzz_1e21_V_per_m2": 2.28, "asymmetry": 0.0, "Vzz_axis": "along c", "isotope": "63Cu", "quadrupole_coupling_size_MHz": 12.1, "highest_NQR_line_MHz": 6.06}, "Cu2": {"Vzz_1e21_V_per_m2": 2.47, "asymmetry": 0.0, "Vzz_axis": "along c", "isotope": "63Cu", "quadrupole_coupling_size_MHz": 13.1, "highest_NQR_line_MHz": 6.56}, "Cu3": {"Vzz_1e21_V_per_m2": 1.51, "asymmetry": 0.0, "Vzz_axis": "along c", "isotope": "63Cu", "quadrupole_coupling_size_MHz": 8.01, "highest_NQR_line_MHz": 4.01}, "Cu4": {"Vzz_1e21_V_per_m2": -2.43, "asymmetry": 0.52, "Vzz_axis": "along c (towards a neighbouring Cu)", "isotope": "63Cu", "quadrupole_coupling_size_MHz": 12.9, "highest_NQR_line_MHz": 6.75}, "Cu5": {"Vzz_1e21_V_per_m2": -2.7, "asymmetry": 0.1, "Vzz_axis": "along c (towards a neighbouring Cu)", "isotope": "63Cu", "quadrupole_coupling_size_MHz": 14.4, "highest_NQR_line_MHz": 7.19}, "Zn": {"Vzz_1e21_V_per_m2": 1.55, "asymmetry": 0.0, "isotope": "67Zn", "quadrupole_coupling_size_MHz": 4.59, "highest_NQR_line_MHz": 1.38}}}, "structure": {"cell": {"a": 4.021, "c": 10.118}, "sites": [["Ca", "2g", 0, 0.5, 0.2438], ["Cu", "1a", 0, 0, 0], ["Cu", "1b", 0.5, 0.5, 0], ["Cu", "1c", 0.5, 0.5, 0.5], ["Cu", "2g", 0, 0.5, 0.6355], ["Cu", "2g", 0, 0.5, 0.869], ["Zn", "1d", 0, 0, 0.5]], "relaxed_in": "r²SCAN", "starting_structure": "a calculated one from the Alexandria database"}, "ground_state": {"method": "r²SCAN", "program": "dft", "energy_above_hull_meV_per_atom": 102, "magnetic_order": "none"}, "notes_on_the_results": {"notes": ["By Löwdin's projections, Cu2's d orbitals hold 9.80 electrons, and dxy + dx²−y² − (dxz + dyz)/2 − dz² is 0.00, with z along the axis of Vzz; Cu4's d orbitals hold 9.80 electrons, and dxy + dx²−y² − (dxz + dyz)/2 − dz² is +0.01, with z along the axis of Vzz; Cu5's d orbitals hold 9.80 electrons, and dxy + dx²−y² − (dxz + dyz)/2 − dz² is +0.01, with z along the axis of Vzz. These counts move charge from anions to cations, so they compare only between sites with like neighbours, and to about 0.03 electron. A positive imbalance makes Vzz more positive, but uneven p orbitals, which aren't counted, often outweigh it.", "At Ca and Zn, a coarser mesh of k-points may change the gradient by up to a quarter, or by 0.04 × 10²¹ V/m² where it is small."]}, "run_times": {"this_property": ["r²SCAN single point with electric field gradients (10 atoms, 2,400 k-points): 69 s on 16 vCPUs (Intel Xeon).", "r²SCAN single point with electric field gradients (10 atoms, 1,152 k-points): 49 s on 4 vCPUs (AMD EPYC).", "r²SCAN single point (10 atoms, 588 k-points): 37 s on 4 vCPUs (AMD EPYC).", "Together these used 24 vCPU-minutes."]}}